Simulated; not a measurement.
{"formula": "Mg2Au", "space_group": "Pnma", "property": "Bader charges", "method": {"name": "r²SCAN, with Bader's analysis of the density", "program": "our DFT code", "known_error": "In our tests on over 100 crystals, our DFT code's and VASP's mean charges of an element differed by 0.01 e in the median, and by about 0.3 e at most, in perchlorates, where our DFT code's match a calculation with all the electrons."}, "notes": ["A Bader charge is not an oxidation state: in a salt it's usually smaller, and in an alloy it also counts how the atoms share the space.", "Our own script averages the atoms' charges, and gives any maximum of the density on a bond between two like atoms of a non-metal or metalloid to those atoms.", "Electrons between the atoms, as in an electride, count as an atom's unless the density has a maximum there.", "The values leave out spin–orbit coupling."], "values": {"mean_charges_e": {"Mg": 1.53, "Au": -3.05}, "mean_basin_volumes_Å3": {"Mg": 6.8, "Au": 43.4}}, "structure": {"cell": {"a": 6.098, "b": 4.447, "c": 8.403}, "sites": [["Mg", "4c", 0.0389, 0.25, 0.1998], ["Mg", "4c", 0.1709, 0.25, 0.5619], ["Au", "4c", 0.2268, 0.25, 0.8839]], "relaxed_in": "r²SCAN", "starting_structure": "a measured one from the Crystallography Open Database"}, "ground_state": {"method": "r²SCAN", "program": "our DFT code", "energy_above_hull_meV_per_atom": 0, "magnetic_order": "none"}, "run_times": {"this_property": ["Our DFT code, r²SCAN single point with Bader charges (12 atoms, 384 k-points): 31 s on 4 vCPUs (Intel Xeon)."]}}